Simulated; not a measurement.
{"material": "Ir(111) on W-ended WC(0001) (tungsten carbide structure)", "family": "metal films on ceramics with which they would react", "design": {"metal": "Ir(111)", "substrate": "WC(0001):W"}, "interface": "Ir(111) on W-ended WC(0001) (tungsten carbide structure)", "metal_structure": "fcc", "model": "A clean film on a clean face, at 0 K. It is strained to a common cell with at least six of its atoms to a layer, and never to a smaller one or a multiple of that, even where the two lattices match, so it usually meets the face at many different sites. The work of adhesion is the work to part them, or twice the metal's surface energy if that is less. The contact angle follows from it by the Young–Dupré equation.", "method": "r²SCAN+rVV10 with PAW at 450 eV, in the DFT code. The learned potential PET-MAD searched for the face's reconstruction and the film's placing, and DFT relaxed the lowest that it found, with the ceramic's lower half held and the film's outer layers rigid. There is no dipole correction. Each material's crystal and surface energy, and an insulator's band edges, were calculated once beforehand, and aren't among this design's timed runs.", "check_against_measurements": {"summary": "This method failed its check. On 45 pairs that would react, changes in the work of adhesion were 1.3 J/m² from those of liquid drops, mostly read at second hand, where 0.45 was allowed and predicting none gives 0.94. Under half of the large changes had the right sign. The drops' works were divided by 0.78, for temperature. A real drop lies on the products of its reaction, while this film lies on the unreacted crystal. The angle was not scored, and the height and any barrier are unchecked.", "properties": {}}, "known_limit": "The work to part is the strained film's, while the metal's surface energy is the unstrained one. The contact angle, the cap on the work of adhesion and any interface energy therefore mix the two, and may be biased where the strain changes the film's area by over 5%, as it does in this cell. The size of that bias wasn't calculated.", "work_of_adhesion_J_per_m2": 5.81, "work_to_part_J_per_m2": 6.26, "work_to_part_before_sides_relax_J_per_m2": 7.14, "work_to_part_by_PET_MAD_J_per_m2": 5.56, "given_back_as_sides_relax_J_per_m2": {"film": 0.75, "ceramic": 0.13}, "contact_angle_degrees": 0, "metal_surface_energy_J_per_m2": 2.91, "ceramic_surface_energy_mean_of_both_faces_J_per_m2": 5.39, "first_layer_above_highest_ceramic_atom_angstrom": 2.16, "first_layer_to_nearest_ceramic_atom": {"Ir–W": {"least_angstrom": 2.48, "mean_angstrom": 2.59, "film_atoms": 13, "film_atoms_near_the_least": 13, "near_means_within_angstrom": 0.35}, "Ir–C": {"least_angstrom": 3.55, "mean_angstrom": 3.65, "film_atoms": 13, "film_atoms_near_the_least": 12, "near_means_within_angstrom": 0.35}}, "in_the_top_angstrom_of_a_cell_of_the_bare_face": "1 W", "area_angstrom2": 87.8, "film_principal_strains": [0.03, 0.03], "angle_as_laid_between_film_shortest_in_plane_bond_and_face_shortest_repeat_degrees": 16.1, "k_mesh": [3, 3, 1], "structure_relaxed_by_PET_MAD": {"cell_angstrom": [[-8.72, 5.035, 0.0], [-8.72, -5.035, 0.0], [0.0, 0.0, 26.664]], "elements": ["W", "W", "W", "W", "W", "W", "W", "W", "W", "W", "W", "W", "C", "C", "C", "C", "C", "C", "C", "C", "C", "C", "C", "C", "W", "W", "W", "W", "W", "W", "W", "W", "W", "W", "W", "W", "C", "C", "C", "C", "C", "C", "C", "C", "C", "C", "C", "C", "W", "W", "W", "W", "W", "W", "W", "W", "W", "W", "W", "W", "C", "C", "C", "C", "C", "C", "C", "C", "C", "C", "C", "C", "Ir", "Ir", "Ir", "Ir", "Ir", "Ir", "Ir", "Ir", "Ir", "Ir", "Ir", "Ir", "Ir", "Ir", "Ir", "Ir", "Ir", "Ir", "Ir", "Ir", "Ir", "Ir", "Ir", "Ir", "Ir", "Ir", "Ir", "Ir", "Ir", "Ir", "Ir", "Ir", "Ir", "Ir", "Ir", "Ir", "Ir", "Ir", "Ir", "Ir", "Ir", "Ir", "Ir", "Ir", "Ir", "Ir", "Ir", "Ir", "Ir", "Ir", "Ir", "Ir"], "positions_angstrom": [[-14.426, -0.057, 12.314], [-11.497, -0.075, 12.319], [-10.175, 2.66, 12.319], [-10.114, -2.562, 12.333], [-8.725, 0.122, 12.314], [-7.221, 2.585, 12.302], [-7.331, -2.545, 12.334], [-5.891, 0.001, 12.3], [-13.035, -2.591, 12.3], [-4.491, -2.592, 12.32], [-3.005, -0.068, 12.31], [-8.712, -4.972, 12.333], [-14.502, -1.696, 10.883], [-11.611, -1.704, 10.898], [-10.17, 0.891, 10.909], [-10.201, -4.216, 10.907], [-8.723, -1.646, 10.907], [-7.27, 0.873, 10.883], [-7.237, -4.211, 10.908], [-5.843, -1.679, 10.897], [-4.39, 0.817, 10.883], [-13.039, 0.807, 10.911], [-2.957, -1.702, 10.908], [-8.708, 3.379, 10.898], [-14.524, -0.005, 9.472], [-11.617, -0.0, 9.474], [-10.179, 2.527, 9.474], [-10.172, -2.52, 9.478], [-8.721, 0.011, 9.472], [-7.265, 2.526, 9.467], [-7.27, -2.517, 9.478], [-5.822, -0.002, 9.467], [-4.354, 2.511, 9.467], [-4.366, -2.526, 9.474], [-2.916, -0.007, 9.472], [0.001, 0.003, 9.478], [-5.813, 3.356, 8.089], [-11.627, -1.678, 8.089], [-10.173, 0.839, 8.089], [-1.453, 0.839, 8.089], [-8.72, -1.678, 8.089], [-7.267, 0.839, 8.089], [-7.267, -4.196, 8.089], [-5.813, -1.678, 8.089], [-4.36, 0.839, 8.089], [-13.08, 0.839, 8.089], [-2.907, -1.678, 8.089], [-8.72, 3.356, 8.089], [-14.537, 0.001, 6.59], [-11.63, 0.001, 6.59], [-10.177, 2.518, 6.59], [-10.177, -2.516, 6.59], [-8.723, 0.001, 6.59], [-7.27, 2.518, 6.59], [-7.27, -2.516, 6.59], [-5.817, 0.001, 6.59], [-4.363, 2.518, 6.59], [-4.363, -2.516, 6.59], [-2.91, 0.001, 6.59], [-0.003, 0.001, 6.59], [-5.82, 3.357, 5.5], [-11.633, -1.677, 5.5], [-10.18, 0.84, 5.5], [-1.46, 0.84, 5.5], [-8.727, -1.677, 5.5], [-7.273, 0.84, 5.5], [-7.273, -4.195, 5.5], [-5.82, -1.677, 5.5], [-4.367, 0.84, 5.5], [-13.087, 0.84, 5.5], [-2.913, -1.677, 5.5], [-8.727, 3.357, 5.5], [-10.052, 1.59, 14.565], [-12.295, 3.061, 14.549], [-6.334, -1.443, 14.504], [-14.999, 0.924, 14.593], [-9.256, -0.911, 14.582], [-8.687, -3.366, 14.616], [-8.216, 3.712, 14.511], [-12.442, 0.363, 14.579], [-11.551, -2.28, 14.507], [-1.83, -0.021, 14.57], [-14.259, -1.752, 14.459], [-4.53, 0.641, 14.456], [-7.325, 1.088, 14.458], [-9.613, 3.542, 16.772], [-3.539, -0.572, 16.806], [-6.211, 0.121, 16.785], [-5.513, -2.566, 16.783], [-8.868, 0.83, 16.808], [-8.187, -1.83, 16.808], [-16.358, 0.452, 16.803], [-11.612, 1.676, 16.789], [-10.996, -0.992, 16.773], [-10.296, -3.68, 16.803], [-13.714, -0.285, 16.808], [-4.253, 2.085, 16.787], [-6.932, 2.8, 16.788], [-0.432, 0.121, 18.95], [-3.115, 0.895, 18.95], [-5.798, 1.67, 18.95], [-5.127, -1.041, 18.95], [-8.481, 2.444, 18.95], [-7.81, -0.266, 18.95], [-7.14, -2.977, 18.95], [-11.164, 3.219, 18.95], [-10.493, 0.508, 18.95], [-9.823, -2.203, 18.95], [-13.176, 1.283, 18.95], [-12.506, -1.428, 18.95], [-15.189, -0.654, 18.95], [-10.046, 2.057, 21.164], [-12.729, 2.832, 21.164], [-6.692, -1.428, 21.164], [-14.742, 0.895, 21.164], [-9.375, -0.654, 21.164], [-8.705, -3.365, 21.164], [-8.034, 3.993, 21.164], [-12.058, 0.121, 21.164], [-11.388, -2.59, 21.164], [-1.997, -0.266, 21.164], [-14.071, -1.816, 21.164], [-4.68, 0.508, 21.164], [-7.363, 1.282, 21.164]]}, "structure_relaxed_by_DFT": {"cell_angstrom": [[-8.72, 5.035, 0.0], [-8.72, -5.035, 0.0], [0.0, 0.0, 26.664]], "elements": ["W", "W", "W", "W", "W", "W", "W", "W", "W", "W", "W", "W", "C", "C", "C", "C", "C", "C", "C", "C", "C", "C", "C", "C", "W", "W", "W", "W", "W", "W", "W", "W", "W", "W", "W", "W", "C", "C", "C", "C", "C", "C", "C", "C", "C", "C", "C", "C", "W", "W", "W", "W", "W", "W", "W", "W", "W", "W", "W", "W", "C", "C", "C", "C", "C", "C", "C", "C", "C", "C", "C", "C", "Ir", "Ir", "Ir", "Ir", "Ir", "Ir", "Ir", "Ir", "Ir", "Ir", "Ir", "Ir", "Ir", "Ir", "Ir", "Ir", "Ir", "Ir", "Ir", "Ir", "Ir", "Ir", "Ir", "Ir", "Ir", "Ir", "Ir", "Ir", "Ir", "Ir", "Ir", "Ir", "Ir", "Ir", "Ir", "Ir", "Ir", "Ir", "Ir", "Ir", "Ir", "Ir", "Ir", "Ir", "Ir", "Ir", "Ir", "Ir", "Ir", "Ir", "Ir", "Ir"], "positions_angstrom": [[-14.434, -0.068, 12.282], [-11.509, -0.069, 12.29], [-10.176, 2.651, 12.291], [-10.145, -2.533, 12.322], [-8.712, 0.118, 12.28], [-7.223, 2.573, 12.272], [-7.295, -2.534, 12.324], [-5.884, 0.01, 12.271], [-13.053, -2.584, 12.272], [-4.48, -2.584, 12.29], [-3.015, -0.054, 12.28], [-8.724, -5.005, 12.322], [-14.503, -1.695, 10.877], [-11.609, -1.705, 10.902], [-10.167, 0.9, 10.916], [-10.199, -4.212, 10.93], [-8.722, -1.649, 10.93], [-7.269, 0.874, 10.877], [-7.242, -4.209, 10.931], [-5.847, -1.681, 10.902], [-4.39, 0.82, 10.877], [-13.032, 0.801, 10.917], [-2.966, -1.703, 10.916], [-8.708, 3.385, 10.902], [-14.525, -0.005, 9.466], [-11.614, -0.001, 9.467], [-10.18, 2.529, 9.467], [-10.169, -2.522, 9.475], [-8.721, 0.011, 9.465], [-7.266, 2.528, 9.459], [-7.274, -2.52, 9.475], [-5.825, -0.004, 9.458], [-4.352, 2.51, 9.458], [-4.368, -2.529, 9.467], [-2.917, -0.006, 9.465], [0.001, 0.006, 9.475], [-5.813, 3.356, 8.089], [-11.627, -1.678, 8.089], [-10.173, 0.839, 8.089], [-1.453, 0.839, 8.089], [-8.72, -1.678, 8.089], [-7.267, 0.839, 8.089], [-7.267, -4.196, 8.089], [-5.813, -1.678, 8.089], [-4.36, 0.839, 8.089], [-13.08, 0.839, 8.089], [-2.907, -1.678, 8.089], [-8.72, 3.356, 8.089], [-14.537, 0.001, 6.59], [-11.63, 0.001, 6.59], [-10.177, 2.518, 6.59], [-10.177, -2.516, 6.59], [-8.723, 0.001, 6.59], [-7.27, 2.518, 6.59], [-7.27, -2.516, 6.59], [-5.817, 0.001, 6.59], [-4.363, 2.518, 6.59], [-4.363, -2.516, 6.59], [-2.91, 0.001, 6.59], [-0.003, 0.001, 6.59], [-5.82, 3.357, 5.5], [-11.633, -1.677, 5.5], [-10.18, 0.84, 5.5], [-1.46, 0.84, 5.5], [-8.727, -1.677, 5.5], [-7.273, 0.84, 5.5], [-7.273, -4.195, 5.5], [-5.82, -1.677, 5.5], [-4.367, 0.84, 5.5], [-13.087, 0.84, 5.5], [-2.913, -1.677, 5.5], [-8.727, 3.357, 5.5], [-10.087, 1.472, 14.475], [-12.202, 3.109, 14.466], [-6.247, -1.449, 14.468], [-15.092, 0.924, 14.536], [-9.229, -0.958, 14.532], [-8.71, -3.359, 14.621], [-8.297, 3.624, 14.469], [-12.561, 0.449, 14.479], [-11.602, -2.179, 14.468], [-1.818, 0.039, 14.529], [-14.302, -1.728, 14.42], [-4.512, 0.663, 14.418], [-7.337, 1.059, 14.418], [-9.64, 3.572, 16.744], [-3.556, -0.576, 16.753], [-6.23, 0.123, 16.737], [-5.538, -2.586, 16.748], [-8.886, 0.85, 16.754], [-8.177, -1.814, 16.761], [-16.37, 0.437, 16.76], [-11.624, 1.68, 16.723], [-10.977, -0.986, 16.743], [-10.324, -3.659, 16.76], [-13.71, -0.278, 16.754], [-4.254, 2.089, 16.738], [-6.945, 2.819, 16.738], [-0.443, 0.128, 18.885], [-3.126, 0.903, 18.885], [-5.81, 1.678, 18.885], [-5.139, -1.033, 18.885], [-8.493, 2.452, 18.885], [-7.822, -0.259, 18.885], [-7.151, -2.97, 18.885], [-11.176, 3.227, 18.885], [-10.505, 0.516, 18.885], [-9.834, -2.195, 18.885], [-13.188, 1.29, 18.885], [-12.517, -1.421, 18.885], [-15.2, -0.646, 18.885], [-10.058, 2.065, 21.099], [-12.741, 2.839, 21.099], [-6.704, -1.421, 21.099], [-14.753, 0.903, 21.099], [-9.387, -0.646, 21.099], [-8.716, -3.357, 21.099], [-8.046, 4.001, 21.099], [-12.07, 0.128, 21.099], [-11.399, -2.583, 21.099], [-2.009, -0.259, 21.099], [-14.082, -1.808, 21.099], [-4.692, 0.516, 21.099], [-7.375, 1.29, 21.099]]}, "work_of_adhesion_is_capped": "The calculated work to part is larger than the metal's own work of cohesion, so the work of adhesion is the latter. The work to part is the interface's, and a margin of under about 0.1 J/m² doesn't settle which would break first.", "notes_on_the_results": {"warnings": ["By PET-MAD's energies of known phases, these two would react, by 0.21 eV an atom. This is their contact before any new phase has grown."]}, "run_times": ["search of a film's placings with PET-MAD (124 atoms): 136 s on 16 vCPUs (AMD EPYC).", "r²SCAN+rVV10 relaxation of a slab, 5 runs (52 to 124 atoms): 56 to 711 s each on 16 vCPUs (Intel Xeon)."]}